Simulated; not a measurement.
{"what": "The passage of one Re atom through monolayer 1H-MoS₂ with a vacancy of one Mo and all its six S neighbours.", "series": ["Metals through monolayer 1H-MoS₂ with a vacancy of one Mo and all its six S neighbours (the metal changes)", "Re through openings in monolayer 1H-MoS₂ (the opening changes)"], "method": "Plane-wave PAW DFT in our DFT code, with a smooth cutoff about 450 eV, Gaussian smearing of 0.01 eV, a dipole correction and a search for lower electronic states at each minimum and top. Structures, and every value that names no other method, are from r²SCAN+rVV10 on Γ alone, at its own lattice constant. The values of HSE06+rVV10, rev-vdW-DF2, RPBE are single points at those structures, and not their own minima or saddles. HSE06's rVV10 has our DFT code's own fitted damping. RPBE has no dispersion. Each value under energies includes the change that r²SCAN+rVV10 gave on a Γ-centred 3×3 k-mesh. The periodic cell is neutral, with one guest, and the sheet free-standing, with no substrate, metal film or field. Energies are static, with no zero-point or thermal terms, and with collinear spin and no spin–orbit coupling.", "search": "The learned potential PET-MAD-S 1.6 proposed the structures: it dropped the atom on up to ten spots of each face (or of one, where they're alike) and put it at 16 random places in the sheet, all within 3.8 Å of the defect's middle, and relaxed 1 way through, of which 1 had its minima relaxed in DFT. The minima and tops given here were then relaxed in r²SCAN+rVV10, with every atom free and the cell fixed, the tops by a climbing elastic band. The atom was also dropped into the widest channel in r²SCAN+rVV10 itself. The path is the lowest over all those hops, which may be joined through copies by symmetry. Hops that looked far lower than the highest weren't climbed. No path was tried on which the atom stays behind in place of one of the sheet's, so a lower route may exist. The landings and the path were chosen on the coarser k-mesh. In choosing the deepest minimum, one more within 0.15 eV of the lowest was also compared on the finer one.", "lab_check": "The barriers are unchecked, as we found no measured one for a metal's passage through a known opening. Against related measurements, mostly on supported sheets or bulk crystals, r²SCAN+rVV10 missed two of our marks. Taking a top under the free atom's energy plus 0.3 eV as passable, it gave 4 of 5 reported outcomes (3 of them inferred with DFT's help), but not the only one that was blocked, Au at bilayer silica. For K on graphene it gave a binding 46% (0.46 eV) stronger, and a height just over 7% lower, than those on graphite, against marks of 25% and 7%. It met our marks on 6 bond lengths in graphene's holes (1.2% off on average; 4 are EXAFS fits of N-doped carbon powders) and on adatoms' sites and magnetism (5 of 6 right, but not Co's site).", "known_errors": "The search can miss a lower path or minimum. A second one, with other random starts and twice the effort, moved 5 of 58 random cases' barriers by over 0.1 eV: one down by 0.4 eV (53%), and four up by 8 to 14%. Another learned potential led DFT to a barrier over 0.1 eV lower in 2 of 27 (by 4 to 5%), and to such a deeper minimum in 1 of 28 (by 7% of its binding). Cells about twice as large moved 10 barriers by 0.05 eV on average (1.5% of their mean, but 45% of the smallest), and their binding energies by up to 7%, though the cases that depend most on the k-mesh weren't among them. In 4 cases VASP, on the same structures, differed by up to 0.02 eV in the barrier (at most 8%) and up to 0.13 eV in the binding energy (29% of that one).", "definitions": "A minimum counts if the guest has pulled none of the sheet's atoms from its place and lies within 4.6 Å of the defect's axis, or else only where no other was found. A landing is the lowest such one that an atom dropped from that side relaxed into, which can lie within the sheet, or at which the proposed paths stopped at over 2.1 Å from the middle on that side, if the way from there has the same top. A barrier is the path's top over that landing, so it leaves out the energy to get away again afterwards. The binding energy is the free atom's and the empty sheet's, less that of the deepest minimum that counts, which needn't lie on the path. A height is over the sheet's middle plane, as that lies about the atom. The solid metal is hcp Re.", "empty_sheet": {"cell": "Mo26S48", "unstrained_lattice_constant_A": 3.172, "faces_are_alike": true, "widest_straight_channel_radius_to_the_nuclei_A": 3.09, "cell_moment_muB": {"r²SCAN+rVV10": 6.0, "HSE06+rVV10": 6.0, "rev-vdW-DF2": 6.0, "RPBE": 6.0}, "highest_filled_and_lowest_empty_level_from_the_upper_vacuum_eV": {"r²SCAN+rVV10": [-5.71, -5.42], "HSE06+rVV10": [-6.04, -5.33]}, "about": "This is the lowest form that was found from starts near the plain cut. One whose atoms have hopped to other sites could be lower.", "largest_move_as_the_opening_relaxed_A": 0.31}, "free_atom_moment_muB": {"r²SCAN+rVV10": 5.0, "HSE06+rVV10": 5.0, "rev-vdW-DF2": 5.0, "RPBE": 5.0}, "outcome": "A trap lies on the path, out of which the atom has to climb about 1.1 eV in r²SCAN+rVV10, more than the barrier from above. In r²SCAN+rVV10 the opening holds the atom 5.5 eV more tightly than the perfect sheet does, not counting the sheet's own gain, so getting away costs more than passing.", "energies": {"barrier_from_above_eV": {"r²SCAN+rVV10": 0.43, "HSE06+rVV10": 0.49, "rev-vdW-DF2": 0.38, "RPBE": 0.38}, "top_over_the_free_atom_eV": {"r²SCAN+rVV10": -7.4, "HSE06+rVV10": -6.8, "rev-vdW-DF2": -7.83, "RPBE": -6.9}, "top_over_the_solid_metal_eV": {"r²SCAN+rVV10": 0.56}, "deepest_minimum_over_an_adatom_on_the_perfect_sheet_eV": {"HSE06+rVV10": -5.97, "rev-vdW-DF2": -6.35, "RPBE": -6.31}, "top_over_an_adatom_on_the_perfect_sheet_eV": {"r²SCAN+rVV10": -5.7, "HSE06+rVV10": -5.48, "rev-vdW-DF2": -5.97, "RPBE": -5.93}}, "landing_from_above": {"height_A": 0.33, "nearest_neighbours_A": {"S": [2.25], "Mo": [2.6, 2.6, 3.05, 3.05]}, "guest_hirshfeld_moment_muB": 0.56, "guest_bader_charge_e": -0.01, "sheet_bonds_opened": ["Mo–S from 2.51 to 3.82 Å"], "largest_move_of_a_sheet_atom_A": 1.25, "cell_moment_muB": {"r²SCAN+rVV10": 1.0, "HSE06+rVV10": 1.0, "rev-vdW-DF2": 1.0, "RPBE": 1.0}, "highest_filled_and_lowest_empty_level_from_the_upper_vacuum_eV": {"r²SCAN+rVV10": [-5.83, -5.39], "HSE06+rVV10": [-6.1, -5.21]}}, "top_of_the_path": {"height_A": 0.16, "nearest_neighbours_A": {"S": [2.24], "Mo": [2.52, 2.56, 2.99, 3.17]}, "guest_hirshfeld_moment_muB": 0.64, "guest_bader_charge_e": -0.04, "sheet_bonds_opened": ["Mo–S from 2.51 to 4.24 Å"], "largest_move_of_a_sheet_atom_A": 1.71, "cell_moment_muB": {"r²SCAN+rVV10": 1.0, "HSE06+rVV10": 1.0, "rev-vdW-DF2": 1.0, "RPBE": 1.0}, "highest_filled_and_lowest_empty_level_from_the_upper_vacuum_eV": {"r²SCAN+rVV10": [-5.75, -5.51], "HSE06+rVV10": [-6.03, -5.45]}, "energy_of_bending_the_sheet_alone_eV": 1.4}, "lower_minimum_with_an_atom_of_the_sheet_out_of_its_place": {"under_the_deepest_that_counts_eV": 0.74, "height_A": 0.0, "from_the_axis_A": 0.53, "nearest_neighbours_A": {"S": [2.28, 2.28], "Mo": [2.62, 2.62, 3.18, 3.18]}, "sheet_bonds_opened": ["Mo–S from 2.51 to 4.95 Å", "Mo–S from 2.41 to 3.62 Å", "Mo–S from 2.51 to 4.95 Å", "Mo–S from 2.42 to 3.62 Å"], "sheet_bonds_made": ["Mo–S from 4.68 to 2.45 Å", "Mo–S from 4.72 to 2.45 Å"]}, "path": {"about": "From above to below, in r²SCAN+rVV10, without the finer mesh. Energies count from the landing from above, and the images' include the smearing's entropy.", "steps": [{"minimum_eV": 0.0, "height_A": 0.33, "nearest_neighbours_A": {"S": [2.25], "Mo": [2.6, 2.6, 3.05, 3.05]}}, {"hop": "climbed", "top_eV": 0.41, "images_height_A": [0.33, 0.16, 0.04, -0.03, 0.06], "images_eV": [0.0, 0.41, 0.1, -0.04, -0.19], "images_cell_moment_muB": [1.0, 1.0, 1.0, 1.0, 1.0]}, {"minimum_eV": -0.19, "height_A": 0.06, "nearest_neighbours_A": {"S": [2.25], "Mo": [2.78, 2.81, 2.91, 2.92, 3.17]}}, {"hop": "climbed", "top_eV": -0.12, "images_height_A": [0.06, -0.08, -0.28, -0.11, -0.31], "images_eV": [-0.19, -0.11, -0.29, -0.33, -0.25], "images_cell_moment_muB": [1.0, 1.0, 1.0, 1.0, 1.0], "its_dips_relaxed": [{"minimum_eV": -0.4, "height_A": -0.15, "nearest_neighbours_A": {"S": [2.33, 2.34], "Mo": [2.48, 2.49, 3.08, 3.13]}}]}, {"minimum_eV": -0.25, "height_A": -0.31, "nearest_neighbours_A": {"S": [2.3, 2.33], "Mo": [2.45, 2.48, 3.17, 3.21]}}, {"hop": "climbed", "top_eV": -0.08, "images_height_A": [-0.31, -0.11, 0.13, -0.16, 0.31], "images_eV": [-0.25, -0.08, -0.53, -0.25, -0.25], "images_cell_moment_muB": [1.0, 1.0, 1.0, 1.0, 1.0], "its_dips_relaxed": [{"minimum_eV": -0.74, "height_A": 0.0, "nearest_neighbours_A": {"S": [2.28, 2.28], "Mo": [2.62, 2.62, 3.18, 3.18]}}]}, {"minimum_eV": -0.25, "height_A": 0.31, "nearest_neighbours_A": {"S": [2.3, 2.33], "Mo": [2.45, 2.48, 3.17, 3.21]}}, {"hop": "a copy of another by symmetry", "top_eV": -0.12, "images_height_A": [0.31, 0.11, 0.28, 0.08, -0.06], "images_eV": [-0.25, -0.33, -0.29, -0.11, -0.19], "images_cell_moment_muB": [1.0, 1.0, 1.0, 1.0, 1.0], "its_dips_relaxed": [{"minimum_eV": -0.4, "height_A": 0.15, "nearest_neighbours_A": {"S": [2.33, 2.34], "Mo": [2.48, 2.49, 3.08, 3.13]}}]}, {"minimum_eV": -0.19, "height_A": -0.06, "nearest_neighbours_A": {"S": [2.25], "Mo": [2.78, 2.81, 2.91, 2.92, 3.17]}}, {"hop": "a copy of another by symmetry", "top_eV": 0.41, "images_height_A": [-0.06, 0.03, -0.04, -0.16, -0.33], "images_eV": [-0.19, -0.04, 0.1, 0.41, 0.0], "images_cell_moment_muB": [1.0, 1.0, 1.0, 1.0, 1.0]}, {"minimum_eV": 0.0, "height_A": -0.33, "nearest_neighbours_A": {"S": [2.25], "Mo": [2.6, 2.6, 3.05, 3.05]}}], "crosses_this_far_from_the_axis_A": 0.4, "higher_paths_tops_eV": [0.82]}, "structures": {"about": "Cartesian positions in Å, from r²SCAN+rVV10, of the guest and of 24 of the sheet's atoms about its way.", "cell": [[14.276, 8.242, 0.0], [-14.276, 8.242, 0.0], [0.0, 0.0, 17.0]], "empty": ["Mo 3.09 -0.19 0.00", "S 4.68 -0.92 1.57", "S 4.68 -0.92 -1.57", "S -2.93 1.67 1.52", "S -2.93 1.67 -1.52", "Mo -1.41 2.75 0.00", "S -1.55 4.52 1.56", "S -1.55 4.52 -1.56", "Mo 1.41 2.75 0.00", "S 2.93 1.67 1.52", "S 2.93 1.67 -1.52", "S 1.55 4.52 1.56", "S 1.55 4.52 -1.56", "Mo -1.73 -2.60 0.00", "S 0.00 -3.36 1.51", "S 0.00 -3.36 -1.51", "Mo 1.73 -2.60 0.00", "S 3.16 -3.60 1.57", "S 3.16 -3.60 -1.57", "S -3.16 -3.60 1.57", "S -3.16 -3.60 -1.57", "S -4.68 -0.92 1.57", "S -4.68 -0.92 -1.56", "Mo -3.09 -0.19 0.00"], "landing_from_above": ["Re -0.38 0.22 0.39", "Mo 2.90 -0.03 -0.01", "S 4.56 -0.85 1.53", "S 4.57 -0.86 -1.53", "S -1.87 1.08 1.83", "S -2.96 1.71 -1.38", "Mo -1.27 2.63 0.03", "S -1.54 4.43 1.56", "S -1.53 4.44 -1.56", "Mo 1.41 2.65 -0.03", "S 2.93 1.74 1.55", "S 2.97 1.74 -1.57", "S 1.55 4.46 1.53", "S 1.55 4.48 -1.56", "Mo -1.59 -2.55 -0.03", "S -0.04 -3.41 1.55", "S -0.02 -3.44 -1.57", "Mo 1.48 -2.50 -0.01", "S 3.02 -3.53 1.53", "S 3.03 -3.53 -1.53", "S -3.09 -3.57 1.53", "S -3.11 -3.58 -1.56", "S -4.61 -0.89 1.56", "S -4.61 -0.90 -1.56", "Mo -2.92 -0.22 0.03"], "top_of_the_path": ["Re -0.35 -0.30 0.18", "Mo 2.89 -0.13 -0.01", "S 4.55 -0.87 1.54", "S 4.55 -0.88 -1.55", "S -1.42 0.90 1.74", "S -3.04 1.82 -1.60", "Mo -1.48 2.66 -0.06", "S -1.66 4.41 1.52", "S -1.56 4.50 -1.60", "Mo 1.33 2.64 0.00", "S 2.89 1.70 1.52", "S 2.91 1.71 -1.52", "S 1.49 4.44 1.55", "S 1.51 4.45 -1.52", "Mo -1.41 -2.57 0.00", "S 0.02 -3.52 1.59", "S 0.04 -3.51 -1.56", "Mo 1.57 -2.58 0.03", "S 3.08 -3.58 1.57", "S 3.07 -3.58 -1.54", "S -3.06 -3.53 1.54", "S -3.07 -3.54 -1.53", "S -4.53 -0.76 1.50", "S -4.61 -0.86 -1.55", "Mo -2.88 0.08 -0.08"]}, "run_times": ["relaxation with r²SCAN+rVV10 in our DFT code (3 atoms): 6 s on 8 vCPUs (AMD EPYC).", "starting structures, relaxed by the learned potential PET-MAD-S 1.6 (74 atoms): 49 s on 4 vCPUs (AMD EPYC).", "r²SCAN+rVV10 relaxations in our DFT code, with searches for lower electronic states, 29 runs (74 to 75 atoms): 299 to 2,448 s each on 16 vCPUs (AMD EPYC, AMD EPYC 9755, Intel Xeon).", "a search for resting places and paths, by the learned potential PET-MAD-S 1.6 (75 atoms): 590 s on 8 vCPUs (AMD EPYC).", "r²SCAN+rVV10 climbing elastic band in our DFT code, with a search for lower electronic states at its top, 4 runs (75 atoms): 1,604 to 3,494 s each on 16 vCPUs (Intel Xeon).", "single points in our DFT code, with searches for lower electronic states, by r²SCAN+rVV10, rev-vdW-DF2, RPBE, 5 runs (1 to 75 atoms): 41 to 1,442 s each on 16 vCPUs (AMD EPYC, Intel Xeon, Intel Xeon 6975P-C).", "HSE06+rVV10 single point in our DFT code, started from r²SCAN+rVV10's, with searches for lower electronic states, 2 runs (75 atoms): 44 to 61 s each on one H100.", "single points in our DFT code, with searches for lower electronic states, by r²SCAN+rVV10 (74 atoms): 1,140 s on 16 vCPUs (AMD EPYC).", "HSE06+rVV10 single point in our DFT code, started from r²SCAN+rVV10's, with searches for lower electronic states, 2 runs (1 to 74 atoms): 19 to 161 s each on one H200.", "r²SCAN+rVV10 relaxation of the solid metal in our DFT code (2 atoms): 11 s on 8 vCPUs (AMD EPYC)."]}